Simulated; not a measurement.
{"material": "amorphous Al₇₀Mg₃₀ oxynitride with 45% N", "family": "silicate glasses and oxynitrides", "design": {"base": "Al", "second": "Mg", "second_percent": 30, "third": null, "third_percent": 0, "fourth": null, "fourth_percent": 0, "nitrogen": 45}, "nominal_atomic_percent": {"Al": 33.3, "Mg": 14.27, "N": 23.59, "O": 28.83}, "method": "One cell of this glass, which learned potentials quenched from the melt and DFT then relaxed. One cell's values scatter about the glass's. Springs kept the hot anions from pairing. So fast a quench leaves more disorder than a real glass has, and the composition may really crystallise or unmix. VASP then calculated the cells in r²SCAN+rVV10 at one k-point, without spin. A cell counts as relaxed if no force is over 0.15 eV/Å. A learned potential proposes how the ions follow a strain or a field, and directions in which it slides are pinned. That can leave one cell's modulus a fifth too high. The moduli are Voigt's averages, an upper bound. Neighbours are counted within 1.32 times the cation's usual distance to its three nearest anions, and their means are over the cations. The mean bond length averages each kind of bond's median. The formation energy is from the elements' crystals and molecules, whose runs had their own cutoff and k-meshes, with no correction. The electrons' responses are plain r²SCAN's. The spectrum is of independent electrons on a finer mesh, with the empty bands raised by HSE06's shift. Tauc's line is fitted where α is 30,000 to 200,000 per cm, and no gap is given where it ends well below the cells' lowest transitions. The index is at 633 nm, from ε∞ in a finite field, with that spectrum's dispersion.", "check_against_measurements": {"summary": "Against measurements on dense films and bulk glasses of oxides and oxynitrides, this method's mean error, and its root-mean-square error in a change, were: density 1% low and 5% (45 cases); Young's modulus 18% low and 21% (29 cases); index 1% high and 3% (34 cases); dielectric constant κ 3% low and 37% (76 cases); Tauc gap 13% low and 23% (31 cases, and 1 with no value). Over amorphous materials of all sorts, they were 1% high and 2% for 50 bond lengths, and 1% high and 13% for 53 coordination numbers. No formation energy or thermal conductivity was compared.", "properties": {"density": {"bar": "met", "least_change_taken_as_resolved": "12%"}, "Young's modulus": {"bar": "missed, with an error in a change of 21% (23% among films), against a bar of 11% and 64% for predicting no change", "least_change_taken_as_resolved": "26%"}, "refractive index": {"bar": "missed, with an error in a change of 4.1% among films, against a bar of 3.5% and 19% for predicting no change", "least_change_taken_as_resolved": "7%"}, "dielectric constant κ": {"bar": "missed, with an error in a change of 37% (45% among films), against a bar of 15% and 90% for predicting no change", "least_change_taken_as_resolved": "57%"}, "Tauc gap": {"bar": "missed, with an error in a change of 23%, against a bar of 9% and 39% for predicting no change", "least_change_taken_as_resolved": "26%"}, "mean bond length": {"bar": "missed, with an error in a change of 2.7% among films, against a bar of 2% and 22% for predicting no change", "least_change_taken_as_resolved": "4%"}, "mean coordination number": {"bar": "missed, with an error in a change of 13% (15% among films), against a bar of 10% and 69% for predicting no change", "least_change_taken_as_resolved": "17%"}}}, "atoms_in_the_cell": {"Al": 35, "Mg": 15, "N": 25, "O": 30}, "density_g_per_cm3": 2.907, "youngs_modulus_gpa": 163.592, "mean_coordination": 4.08, "mean_bond_length_angstrom": 1.912, "formation_energy_ev_per_atom": -2.216, "bulk_modulus_gpa": 115.699, "shear_modulus_gpa": 64.695, "failures": [], "structure_from_the_learned_potential": {"cubic_cell_side_angstrom": 10.703, "positions_angstrom": {"Al": [[0.534, 9.881, 3.36], [8.319, 2.288, 0.494], [3.366, 8.103, 5.888], [1.469, 1.792, 4.311], [7.776, 3.692, 5.391], [4.096, 0.512, 5.293], [0.995, 9.507, 9.236], [0.535, 6.528, 10.343], [0.752, 7.212, 7.298], [2.882, 5.295, 6.07], [9.155, 6.16, 5.189], [5.418, 9.206, 3.387], [7.924, 2.757, 8.49], [1.291, 10.42, 6.459], [6.959, 10.344, 8.76], [7.981, 8.637, 4.617], [0.155, 3.403, 9.277], [7.888, 7.377, 7.561], [5.208, 3.925, 7.386], [8.497, 4.757, 0.199], [2.443, 2.583, 7.079], [4.394, 3.405, 1.814], [3.327, 0.568, 2.27], [3.712, 6.14, 0.645], [2.743, 4.855, 8.805], [3.023, 5.809, 3.579], [9.276, 5.249, 8.214], [10.003, 0.797, 9.337], [8.012, 10.13, 2.047], [5.841, 6.498, 4.783], [5.7, 9.066, 6.369], [10.494, 7.099, 2.611], [6.728, 1.385, 6.26], [9.311, 0.377, 4.505], [0.332, 4.397, 4.011]], "Mg": [[7.157, 4.43, 2.598], [9.134, 10.024, 7.384], [5.505, 0.819, 0.706], [2.687, 8.673, 2.097], [4.126, 10.333, 8.373], [5.611, 8.808, 0.335], [6.795, 1.388, 3.458], [7.497, 7.301, 2.13], [9.024, 8.585, 10.386], [4.885, 3.473, 4.497], [6.045, 5.286, 10.05], [0.019, 3.657, 1.488], [3.428, 7.575, 8.879], [0.137, 0.605, 1.201], [10.06, 2.756, 6.18]], "N": [[2.249, 6.161, 7.55], [6.781, 3.107, 7.041], [7.421, 3.471, 10.092], [8.015, 8.843, 8.563], [9.675, 10.596, 2.716], [7.076, 9.998, 3.681], [8.269, 0.946, 8.769], [9.671, 6.653, 6.935], [8.97, 7.27, 3.722], [6.015, 10.671, 7.148], [6.582, 4.827, 4.594], [9.485, 4.387, 4.994], [3.943, 6.499, 5.086], [10.279, 2.146, 10.642], [9.565, 3.45, 7.945], [3.772, 3.665, 6.324], [0.593, 0.277, 4.846], [8.259, 1.794, 5.153], [7.528, 8.847, 0.929], [6.902, 7.681, 5.923], [1.895, 3.254, 8.691], [4.375, 9.422, 4.975], [4.47, 9.874, 1.94], [0.31, 10.687, 7.955], [10.156, 5.093, 10.002]], "O": [[2.7, 9.388, 9.406], [1.719, 10.536, 2.096], [0.717, 2.845, 3.14], [5.465, 1.586, 4.987], [9.074, 9.654, 5.544], [1.048, 8.224, 3.22], [3.084, 6.78, 2.124], [1.675, 5.326, 4.713], [7.625, 5.892, 8.554], [5.524, 10.422, 9.821], [2.935, 0.715, 6.748], [4.606, 4.67, 0.671], [5.883, 2.932, 2.627], [5.899, 7.468, 3.277], [1.656, 8.611, 6.392], [7.327, 5.741, 1.03], [4.582, 4.863, 8.702], [3.581, 4.197, 3.161], [1.242, 2.726, 5.788], [10.42, 7.473, 0.869], [10.478, 10.087, 10.415], [4.707, 7.2, 10.38], [3.124, 1.256, 3.935], [0.254, 5.376, 2.512], [4.349, 8.437, 7.394], [8.775, 3.631, 1.656], [3.845, 1.851, 1.199], [0.488, 7.787, 9.019], [2.266, 5.934, 10.281], [7.406, 1.046, 1.387]]}}, "structure_relaxed_by_dft": {"cubic_cell_side_angstrom": 10.69, "positions_angstrom": {"Al": [[0.538, 9.869, 3.356], [8.313, 2.291, 0.515], [3.358, 8.092, 5.872], [1.476, 1.789, 4.309], [7.763, 3.687, 5.402], [4.099, 0.511, 5.292], [0.991, 9.496, 9.231], [0.532, 6.523, 10.33], [0.751, 7.203, 7.287], [2.865, 5.286, 6.064], [9.174, 6.157, 5.174], [5.403, 9.186, 3.376], [7.92, 2.754, 8.484], [1.288, 10.405, 6.452], [6.949, 10.329, 8.748], [7.968, 8.625, 4.613], [0.154, 3.397, 9.273], [7.869, 7.363, 7.542], [5.219, 3.951, 7.349], [8.492, 4.757, 0.209], [2.443, 2.575, 7.079], [4.398, 3.406, 1.808], [3.324, 0.573, 2.26], [3.715, 6.137, 0.644], [2.751, 4.847, 8.806], [3.013, 5.809, 3.573], [9.267, 5.241, 8.203], [9.984, 0.793, 9.325], [8.004, 10.121, 2.054], [5.825, 6.489, 4.777], [5.686, 9.056, 6.362], [10.485, 7.094, 2.602], [6.728, 1.38, 6.263], [9.31, 0.379, 4.502], [0.333, 4.39, 3.998]], "Mg": [[7.16, 4.428, 2.615], [9.126, 10.013, 7.379], [5.508, 0.821, 0.71], [2.681, 8.669, 2.065], [4.124, 10.304, 8.37], [5.597, 8.803, 0.334], [6.795, 1.385, 3.47], [7.486, 7.296, 2.122], [9.01, 8.582, 10.373], [4.87, 3.456, 4.485], [6.049, 5.258, 10.03], [0.023, 3.652, 1.481], [3.422, 7.561, 8.864], [0.126, 0.597, 1.201], [10.046, 2.757, 6.169]], "N": [[2.243, 6.149, 7.552], [6.777, 3.1, 7.038], [7.417, 3.466, 10.091], [8.0, 8.825, 8.553], [9.664, 10.578, 2.719], [7.056, 9.982, 3.68], [8.262, 0.937, 8.732], [9.661, 6.643, 6.921], [8.961, 7.261, 3.713], [5.985, 10.662, 7.146], [6.551, 4.81, 4.614], [9.466, 4.383, 4.973], [3.933, 6.489, 5.084], [10.255, 2.14, 10.634], [9.56, 3.448, 7.935], [3.767, 3.66, 6.315], [0.593, 0.274, 4.841], [8.258, 1.794, 5.148], [7.514, 8.846, 0.927], [6.882, 7.674, 5.912], [1.894, 3.25, 8.695], [4.366, 9.406, 4.962], [4.461, 9.859, 1.93], [0.314, 10.678, 7.951], [10.137, 5.09, 9.987]], "O": [[2.698, 9.371, 9.411], [1.718, 10.529, 2.09], [0.727, 2.841, 3.135], [5.466, 1.582, 4.988], [9.055, 9.645, 5.539], [1.056, 8.214, 3.211], [3.085, 6.782, 2.119], [1.662, 5.326, 4.708], [7.605, 5.867, 8.512], [5.519, 10.413, 9.814], [2.926, 0.712, 6.735], [4.603, 4.664, 0.659], [5.879, 2.927, 2.63], [5.889, 7.452, 3.27], [1.656, 8.598, 6.384], [7.314, 5.734, 1.037], [4.589, 4.872, 8.676], [3.577, 4.2, 3.149], [1.24, 2.716, 5.789], [10.416, 7.476, 0.863], [10.458, 10.073, 10.403], [4.692, 7.207, 10.366], [3.129, 1.25, 3.928], [0.257, 5.372, 2.5], [4.335, 8.423, 7.382], [8.771, 3.636, 1.67], [3.844, 1.857, 1.192], [0.494, 7.776, 9.004], [2.262, 5.925, 10.278], [7.401, 1.05, 1.405]]}}, "run_times": ["melt and quench on the learned potential PET-MAD-S 1.6 (with VASP's single points, to correct its pressure), 6 runs (99 to 105 atoms): 6,025 to 10,887 s each on 4 vCPUs (AMD EPYC).", "r²SCAN+rVV10 relaxation in VASP, 6 runs (99 to 105 atoms): 166 to 466 s each on 16 vCPUs (AMD EPYC, Intel Xeon).", "r²SCAN response to a field in VASP, 4 runs (99 to 103 atoms): 452 to 981 s each on 16 vCPUs (AMD EPYC).", "r²SCAN+rVV10 force constants in VASP, 4 runs (99 to 103 atoms): 389 to 682 s each on 16 vCPUs (AMD EPYC, Intel Xeon).", "r²SCAN+rVV10 elastic constants in VASP, 6 runs (99 to 105 atoms): 558 to 1,000 s each on 16 vCPUs (AMD EPYC).", "HSE06 levels in VASP, 4 runs (99 to 103 atoms): 82 to 140 s each on 16 vCPUs (AMD EPYC, Intel Xeon).", "r²SCAN optical spectrum in VASP, 4 runs (99 to 103 atoms): 275 to 404 s each on 16 vCPUs (AMD EPYC, Intel Xeon)."]}